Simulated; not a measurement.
{"formula": "Ti6C5", "space_group": "C2/m", "property": "pair of antisites", "of": {"defect": "C and Ti on each other's sites", "ends_as": "another defect, in which an exchanged atom lies far from the site that it was given", "charge": 0}, "method": {"name": "r²SCAN supercell, relaxed in a fixed cell", "program": "dft", "known_error": "It wasn't checked against measurement; in our tests larger cells changed it by up to 0.52 eV, and may change it by more where the two atoms aren't neighbours or leave their sites."}, "notes": ["Two nearby atoms of unlike elements, from among C and Ti, were exchanged in a supercell of 88 atoms that repeats every 10.6 Å, and all atoms were relaxed in the fixed cell.", "An element's sites are numbered in the order in which the structure lists them."], "caution": "Some of these results are doubtful; see the notes after them.", "structure": {"cell": {"a": 5.316, "b": 9.181, "c": 5.313, "beta": 109.61}, "sites": [["Ti", "4i", 0.2369, 0, 0.7637], ["Ti", "8j", 0.2389, 0.1755, 0.2455], ["C", "2a", 0, 0, 0], ["C", "4g", 0, 0.3333, 0], ["C", "4h", 0, 0.1667, 0.5]], "relaxed_in": "r²SCAN", "starting_structure": "a calculated one, made by putting other elements into a structure from the Materials Project or the Crystallography Open Database and relaxing it with the learned potential PET-OMat"}, "values": {"energy_to_exchange_two_nearby_atoms_eV": 12.33}, "ground_state": {"method": "r²SCAN", "program": "dft", "energy_above_hull_meV_per_atom": 0, "magnetic_order": "none"}, "notes_on_the_results": {"notes": ["The cheapest pair that stays exchanged is C2–Ti2 (3.70 Å), whose exchange takes 12.33 eV.", "The exchanged Ti ends 1.2 Å and the exchanged C ends 1.1 Å from the site that it was given, so the energy is that of what the swap turns into, and not of a plain pair of antisites. The distances that shorten by 0.4 Å or more, to under 3.6 Å, are 2 Ti–Ti from 3.21 to 2.58 Å, 2 Ti–Ti from 3.20 to 2.73 Å, 6 C–Ti from 3.04 to 2.28 Å, 3 Ti–Ti from 3.72 to 3.10 Å, 1 C–Ti from 2.98 to 2.34 Å, 3 C–C from 2.12 to 1.52 Å and 7 more, which may include new bonds. In all, 1 C and 2 Ti move by 1.1 to 1.2 Å.", "A learned potential (PET-OMat) gave DFT its first guesses. It also pushed the atoms around this pair to look for other minima, and the lowest that it reached in that way led DFT to the form that counts. Also relaxed: C2–Ti2 (3.78 Å), 0.02 eV higher; C2–Ti2 (3.70 Å) from its first guess, 0.03 eV higher; C2–Ti2 (3.84 Å) from its first guess, 0.06 eV higher; C1–Ti2 (3.70 Å), 0.08 eV higher; C2–Ti2 (3.84 Å) from a pushed guess, 0.12 eV higher; C2–Ti1 (3.69 Å) from a pushed guess, 0.15 eV higher; C2–Ti1 (3.69 Å) from its first guess, 0.21 eV higher; C1–Ti1 (3.82 Å) from a pushed guess, 0.22 eV higher; C1–Ti1 (3.82 Å) from its first guess, 0.50 eV higher. Part of that comparison is only on the relaxation's coarser k-points. C1–Ti1 (2.06 Å), C2–Ti1 (2.17 Å), C2–Ti2 (2.07 Å), C2–Ti2 (2.20 Å), C1–Ti2 (2.19 Å), C3–Ti2 (2.14 Å) and C3–Ti1 (2.17 Å) don't count, since on relaxing one of the two atoms goes back to its own site. But the exchange of C1–Ti1 (2.06 Å) then leaves another defect, with an atom of C 1.7 Å from the nearest C site. That takes only about 4.9 eV, on the relaxation's k-points and with no further check, so the crystal may disorder more easily than its swap suggests. Further pairs were relaxed only with that potential, which puts C3–Ti2 (3.73 Å), C3–Ti2 (3.80 Å) and C3–Ti1 (3.82 Å) higher, though it can misrank them."]}, "run_times": {"this_property": ["The learned potential PET-OMat, relaxations of a supercell with an antisite pair, 2 runs (88 atoms): 24 s (7 defect positions) and 53 s (9 defect positions) on 16 vCPUs (Intel Xeon).", "r²SCAN relaxation in a fixed cell, 18 runs (88 atoms, 3×3×3 k-mesh): from 85 s (5 steps) to 5.7 min (15 steps) on 16 vCPUs (AMD EPYC), summing to 55 min.", "r²SCAN single point, 42 runs: from 34 s (11 atoms, 1,280 k-points) to 6.8 min (88 atoms, 160 k-points) on 16 vCPUs (AMD EPYC), summing to 2.5 h.", "r²SCAN single point (11 atoms, 216 k-points): 12 s on 4 vCPUs (AMD EPYC).", "Together these used 55 vCPU-hours.", "Its runs, timed or not, include those on the perfect crystal."]}}